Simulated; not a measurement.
{"title": "HF breaking the last Si–Si back bond of (*Si)SiH(OH)₂, on Si(111), with one H on each top Si atom", "sort": "cleavage of the last back bond", "process": "chemical etching, by neutral molecules or atoms in a vacuum, with no ions, light or solvent", "equation": "(*Si)SiH(OH)₂ + HF(g) → *SiH + SiHF(OH)₂(g)", "notation": "A star marks an atom that is bound to the rest of the solid, a dot a dangling bond, and (g) one molecule or atom in the gas.", "surface": "Si(111), with one H on each top Si atom. In place of one H, a further Si atom with H, OH and OH was bound to the surface.", "molecules": ["HF, hydrogen fluoride"], "series": [{"series": "A molecule breaks one of a surface atom's bonds (the proton's relay: none; the surface: Si(111), with one H on each top Si atom; the site: 1; the bond: to *Si (a back bond); the atom's end groups: H(OH)₂; the atom's bonds to the solid: 1; the added atom: Si)", "what_changes": "the etchant", "here": "HF"}, {"series": "A molecule breaks one of a surface atom's bonds (the etchant: HF; the surface: Si(111), with one H on each top Si atom; the site: 1; the bond: to *Si (a back bond); the atom's end groups: H(OH)₂; the atom's bonds to the solid: 1; the added atom: Si)", "what_changes": "the proton's relay", "here": "none"}, {"series": "A molecule breaks one of a surface atom's bonds (the etchant: HF; the proton's relay: none; the surface: Si(111), with one H on each top Si atom; the site: 1; the bond: to *Si (a back bond); the atom's bonds to the solid: 1; the added atom: Si)", "what_changes": "the atom's end groups", "here": "H(OH)₂"}], "method": {"slab": "The slab was cut from the bulk crystal, with 3 bilayers and an H-capped back. The lowest bilayer and its H are held. For this record DFT relaxed all but the 27 held atoms of the slab's 77 (Si₅₅H₂₀O₂), in a periodic cell of 11.53 by 11.53 Å at 120° (1.15 nm²) that is 27.5 Å high. The cell's sides and the held atoms' places were set beforehand, with our DFT code, another plane-wave PAW code.", "dft": "Plane-wave PAW DFT in VASP 6.6.1, with a cutoff of 500 eV, a 2×2 mesh of k-points shifted from Γ by 0.5 and 0.5 of a step, Gaussian smearing of 0.01 eV and a dipole correction. Each gas is one molecule in a box, at the same cutoff. The PAW datasets are VASP's F_GW_new, H_GW, O_GW_new and Si, whose projectors are applied in real space on slabs. Structures were converged on r²SCAN+rVV10's own forces, to 0.03 eV/Å unless a doubt says otherwise, by our optimiser, in which a learned potential only chooses the next point. Each energy is then a single point from a fresh start, with its total moment held at a whole number. Where a closed shell on a slab had orbitals that polarise easily, or a narrow gap, a start with opposed moments was tried too, and a triplet if that won, if the gap was narrow or, in r²SCAN+rVV10, if one atom had filled and empty levels close together. A molecule with a small gap was tried at other total moments. Other methods began from r²SCAN+rVV10's moments, and on a slab kept an open shell's total. The lowest state is given, and that search can miss a lower one. The values in HSE06-D3(BJ), rev-vdW-DF2 and RPBE are such single points on r²SCAN+rVV10's structures, and not those methods' own minima or saddles. RPBE has no dispersion term, so can put a state that dispersion binds, as it does a large adsorbed molecule, far too high. The values on a finer k-mesh are single points on the same structures. Short launches in RPBE start each run, seed its spins, and print the charges of r²SCAN+rVV10's orbitals, which they then hold still. Their energies and forces, of which VASP can warn, aren't used. HSE06's exact exchange is on VASP's coarser grid (PRECFOCK = Fast), which by an estimate puts about 1% of such cases off by 0.02 to 0.05 eV, or over 10% of a small value.", "search": "Paths were searched with the potential PET-MAD (PET-MAD-S 1.6, learned from r²SCAN without spin), with D3(BJ) added. From 1 choice of reacting atoms it relaxed 112 poses with the bonds half made, tried to climb from 16 of them to saddles, and drove the bonds from 10 other starts, and found 24 paths, repeats included. 3 of the lowest paths were then tried in DFT. The record gives one that runs downhill from the gas if there is one, and otherwise the lowest, preferring those without side reactions. Each saddle has a negative curvature in DFT, and was followed down on both sides. A lower path, or another reaction altogether, may exist. Any barrier between the gas and the path's start wasn't searched for in DFT. Beside those counts, a second search from 40 new starts, with another learned potential, offered DFT one further path. The lowest product was also sought by a second search, from new starts.", "clusters": "A value “on a cluster” is the slab's in HSE06-D3(BJ), plus the named method's less HSE06-D3(BJ)'s on H13FO2Si5, which is cut from each structure around the reacting atoms, with H on its 9 cut bonds. A gas is its own cluster. Those runs are PySCF's, all-electron and scalar-relativistic (X2C), with density fitting and no counterpoise correction. The functionals are in x2c-TZVPPall with added diffuse functions, and the VV10 and rVV10 terms are evaluated on densities that were converged without them. CCSD(T) is on restricted Hartree–Fock orbitals in x2c-TZVPPall, with a frozen core, and without the empty natural orbitals that MP2 and HSE06 hardly fill. MP2 adds those orbitals and the step to x2c-QZVPPall with diffuse functions, without extrapolating. Whatever the cluster leaves out, such as most of a molecule's binding by dispersion, stays the hybrid's. As a test of the cut, the change from r²SCAN+rVV10 to HSE06-D3(BJ) in the barrier differs by 0.00 eV between cluster and slab, or 0% of that value. In six steps of deposition, ωB97M-V's values on a cluster lay a mean 0.07 eV (6%) from its values on the whole slab in our DFT code, mostly binding more, and 0.19 eV (25%) for one adsorption.", "zero_point_terms": "They are harmonic, from the vibrations of 12 atoms at and around the reacting bonds, with all the others held. DFT's are from central differences of 0.03 Å, which soften the turning of an X–H, so that a free H₂'s or HF's reads up to about 200i cm⁻¹. "}, "known_errors": ["Where 17 saddles from the same search were set against experiments, mostly for small molecules on silicon and metals, r²SCAN+rVV10's energy from the gas was off by 0.38 eV on average (70% of their mean size), and too low in 16. Against seven measured activation energies of eliminations from silanes, halodisilanes and germanes in the gas, r²SCAN+rVV10 with zero-point terms was off by 0.18 eV on average (8%), and missed our mark on the changes between like reactions (0.28 eV off, or about 100% of their mean size). On those molecules ωB97M-V (7%) and CCSD(T) (5%) met our marks. The highest step of one atom's removal didn't predict the measured activation energies of eight whole etches of Si and SiO₂, and missed our mark. Three of those, all by halogens or their atoms, had a stage for which no path to a stable product was found, and the other five were off by 0.8 eV on average (about 80%). These checks, and any counts of repeated searches, are from calculations in our DFT code, another code. The quickest 26 of 28 steps that were searched afresh in both codes had the same sort of outcome, though in one a search found only a part of the path. Their r²SCAN+rVV10 barriers and other energies differed by a mean 0.018 eV (under 2%), and by at most 0.05 eV but for two reaction energies (0.13 and 0.28 eV), whose searches probably found different products. The other 2 weren't compared.", "In a random 44 steps with a whole barrier, a harder search from another seed moved that by a mean 0.04 eV (3%), and lowered no highest saddle by over 0.05 eV, but in two it found only a barrier 0.3 or 0.5 eV (5 or 48%) higher. Of eight with a partial or stray path, it lowered one by 1.05 eV (75% of those barriers' mean). Of 11 with no barrier, it gave a saddle in one. ", "Energies are electronic ones, extrapolated to no smearing, with no zero-point, thermal or entropy terms and no spin–orbit coupling. They hold for this slab and coverage, and the slab's size wasn't varied for this case."], "reacting_bonds": {"mechanism_searched": "The reacting Si atom gains F, and the Si atom from which it parts gains H.", "site_and_mechanism": "directly", "bonds_to_form": ["Si72–F78", "Si46–H79"], "bonds_to_break": ["F78–H79", "Si72–Si46"]}, "outcome": "One saddle was found on the path.", "values": [{"quantity": "barrier", "definition": "The energy of the saddle less that of the adsorbed complex. The path itself starts 0.23 eV above the latter, and no barrier between those two was calculated.", "eV": {"r²SCAN+rVV10": 1.51, "CCSD(T) on a cluster": 1.82, "HSE06-D3(BJ)": 1.68, "rev-vdW-DF2": 1.45, "RPBE": 1.57, "ωB97M-V on a cluster": 1.69, "r²SCAN+rVV10 on a finer k-mesh": 1.51}, "agreement": "The slab's 3 methods with dispersion span 0.23 eV, or 15% of r²SCAN+rVV10's value.", "zero_point_term_to_add_eV": {"r²SCAN+rVV10": -0.12}}, {"quantity": "saddle's energy from the gas", "definition": "The energy of the saddle less that of the reactants apart. It's negative where the saddle lies below the gas's level.", "eV": {"r²SCAN+rVV10": 1.0, "CCSD(T) on a cluster": 1.43, "HSE06-D3(BJ)": 1.24, "rev-vdW-DF2": 1.0, "RPBE": 1.36, "ωB97M-V on a cluster": 1.27, "r²SCAN+rVV10 on a finer k-mesh": 1.0}, "agreement": "The slab's 3 methods with dispersion agree on the sign, and span 0.24 eV, or 24% of r²SCAN+rVV10's value. RPBE, without dispersion, has the same sign as r²SCAN+rVV10.", "zero_point_term_to_add_eV": {"r²SCAN+rVV10": -0.03}}, {"quantity": "reverse barrier", "definition": "The energy of the saddle less that of the path's end.", "eV": {"r²SCAN+rVV10": 2.62, "CCSD(T) on a cluster": 3.03, "HSE06-D3(BJ)": 2.64, "rev-vdW-DF2": 2.44, "RPBE": 2.78, "ωB97M-V on a cluster": 2.89, "r²SCAN+rVV10 on a finer k-mesh": 2.62}, "agreement": "The slab's 3 methods with dispersion span 0.20 eV, or 8% of r²SCAN+rVV10's value.", "zero_point_term_to_add_eV": {"r²SCAN+rVV10": -0.06}}, {"quantity": "adsorption energy", "definition": "The energy of the adsorbed complex less that of the reactants apart. It's negative where the gas binds, before it reacts. Only places near the reacting sites were searched.", "eV": {"r²SCAN+rVV10": -0.51, "CCSD(T) on a cluster": -0.39, "HSE06-D3(BJ)": -0.44, "rev-vdW-DF2": -0.45, "RPBE": -0.21, "ωB97M-V on a cluster": -0.42, "r²SCAN+rVV10 on a finer k-mesh": -0.51}, "agreement": "The slab's 3 methods with dispersion agree on the sign, and span 0.07 eV, or 14% of r²SCAN+rVV10's value. RPBE, without dispersion, has the same sign as r²SCAN+rVV10.", "zero_point_term_to_add_eV": {"r²SCAN+rVV10": 0.1}}, {"quantity": "reaction energy", "definition": "The energy of the products apart less that of the reactants apart. It's negative where the step releases energy. The surface after was relaxed from this path's end, and may not be in its lowest form.", "eV": {"r²SCAN+rVV10": -1.39, "CCSD(T) on a cluster": -1.36, "HSE06-D3(BJ)": -1.12, "rev-vdW-DF2": -1.21, "RPBE": -1.55, "ωB97M-V on a cluster": -1.37, "r²SCAN+rVV10 on a finer k-mesh": -1.39}, "agreement": "The slab's 3 methods with dispersion agree on the sign, and span 0.27 eV, or 19% of r²SCAN+rVV10's value. RPBE, without dispersion, has the same sign as r²SCAN+rVV10.", "zero_point_term_to_add_eV": {"r²SCAN+rVV10": 0.01}}, {"quantity": "reaction energy before anything leaves", "definition": "The energy of the path's end less that of the reactants apart.", "eV": {"r²SCAN+rVV10": -1.62, "CCSD(T) on a cluster": -1.6, "HSE06-D3(BJ)": -1.4, "rev-vdW-DF2": -1.44, "RPBE": -1.42, "ωB97M-V on a cluster": -1.62, "r²SCAN+rVV10 on a finer k-mesh": -1.62}, "agreement": "The slab's 3 methods with dispersion agree on the sign, and span 0.22 eV, or 14% of r²SCAN+rVV10's value. RPBE, without dispersion, has the same sign as r²SCAN+rVV10.", "zero_point_term_to_add_eV": {"r²SCAN+rVV10": 0.03}}, {"quantity": "desorption energy of what leaves", "definition": "The energy of the products apart less that of the path's end. It includes the surface's relaxation afterwards, and no barrier to it was searched for.", "eV": {"r²SCAN+rVV10": 0.23, "CCSD(T) on a cluster": 0.25, "HSE06-D3(BJ)": 0.28, "rev-vdW-DF2": 0.23, "RPBE": -0.12, "ωB97M-V on a cluster": 0.26, "r²SCAN+rVV10 on a finer k-mesh": 0.23}, "agreement": "The slab's 3 methods with dispersion agree on the sign, and span 0.05 eV, or 22% of r²SCAN+rVV10's value. RPBE, without dispersion, has the opposite sign to r²SCAN+rVV10.", "zero_point_term_to_add_eV": {"r²SCAN+rVV10": -0.02}}], "rate_constants": {"about": "log₁₀ of rates in s⁻¹ over one saddle at one site, by harmonic transition-state theory. Each takes its method's energies, and r²SCAN+rVV10's quantum vibrations of the atoms that the zero-point terms cover, with those under 50 cm⁻¹ raised to that. The spread is that of the methods with dispersion. It isn't the whole error, since tunnelling, other paths, anharmonic motion and the other atoms' entropy are left out. None is given where a barrier is too low for the theory, or from a molecule that the method binds by under 3kT. They haven't been checked against measurements, and aren't rates of growth or etching.", "tables": [{"of": "From the gas over the saddle. It's for a free site and an ideal gas at 1 Torr, and holds while adsorbed molecules mostly desorb again. None is given where they would mostly fill the site.", "rates": [{"celsius": 25, "log10_per_second": {"r²SCAN+rVV10": -13.7, "CCSD(T) on a cluster": -21.0, "HSE06-D3(BJ)": -17.8, "rev-vdW-DF2": -13.8, "RPBE": -19.8, "ωB97M-V on a cluster": -18.3}, "spread_in_decades": 7.3}, {"celsius": 250, "log10_per_second": {"r²SCAN+rVV10": -6.9, "CCSD(T) on a cluster": -11.0, "HSE06-D3(BJ)": -9.2, "rev-vdW-DF2": -6.9, "RPBE": -10.4, "ωB97M-V on a cluster": -9.5}, "spread_in_decades": 4.1}, {"celsius": 600, "log10_per_second": {"r²SCAN+rVV10": -3.2, "CCSD(T) on a cluster": -5.6, "HSE06-D3(BJ)": -4.6, "rev-vdW-DF2": -3.2, "RPBE": -5.3, "ωB97M-V on a cluster": -4.7}, "spread_in_decades": 2.4}]}, {"of": "From the adsorbed complex over the saddle. The molecule can desorb instead, so this doesn't rank gases by how readily they react.", "rates": [{"celsius": 25, "log10_per_second": {"r²SCAN+rVV10": -11.2, "CCSD(T) on a cluster": -16.5, "HSE06-D3(BJ)": -14.2, "rev-vdW-DF2": -10.2, "RPBE": -12.3, "ωB97M-V on a cluster": -14.3}, "spread_in_decades": 6.3}, {"celsius": 250, "log10_per_second": {"r²SCAN+rVV10": -1.1, "CCSD(T) on a cluster": -4.1, "HSE06-D3(BJ)": -2.8, "rev-vdW-DF2": -0.6, "RPBE": null, "ωB97M-V on a cluster": -2.9}, "spread_in_decades": 3.5}, {"celsius": 600, "log10_per_second": {"r²SCAN+rVV10": 4.3, "CCSD(T) on a cluster": 2.5, "HSE06-D3(BJ)": 3.3, "rev-vdW-DF2": 4.6, "RPBE": null, "ωB97M-V on a cluster": 3.2}, "spread_in_decades": 2.1}]}, {"of": "Backwards from the path's end over the saddle. The molecule can desorb instead, so this doesn't rank gases by how readily they react.", "rates": [{"celsius": 25, "log10_per_second": {"r²SCAN+rVV10": -31.9, "CCSD(T) on a cluster": -38.7, "HSE06-D3(BJ)": -32.1, "rev-vdW-DF2": -28.8, "RPBE": null, "ωB97M-V on a cluster": -36.4}, "spread_in_decades": 9.9}, {"celsius": 250, "log10_per_second": {"r²SCAN+rVV10": -13.2, "CCSD(T) on a cluster": -17.1, "HSE06-D3(BJ)": -13.3, "rev-vdW-DF2": -11.5, "RPBE": null, "ωB97M-V on a cluster": -15.8}, "spread_in_decades": 5.6}, {"celsius": 600, "log10_per_second": {"r²SCAN+rVV10": null, "CCSD(T) on a cluster": null, "HSE06-D3(BJ)": -3.4, "rev-vdW-DF2": null, "RPBE": null, "ωB97M-V on a cluster": -4.8}}]}]}, "notes": ["A separate search over sites and conformers found no product of this equation alone that lies more than 0.05 eV below this path's."], "states": {"about": "All of these are r²SCAN+rVV10's, unless a key names another method. An atom's number is its place in the cell, and a bonded neighbour is any atom within about 1.3 times the sum of the covalent radii, which at a saddle can be a mere contact. Energies count from the surface before the step, with any arriving gas far away. An imaginary wavenumber is from DFT's curvature along a direction that the optimiser's model gave, so its size is roughly a lower limit. Stiff vibrations are the harmonic ones above 1300 cm⁻¹, of the atoms around the reacting bonds alone. A slab's gap and edges are those of the whole thin slab at its k-points, surface states and underside included, so they aren't the material's own. Those points omit Γ, so they can overstate even the slab's gap, and serve only to compare states. Where a molecule has no bound empty level, its LUMO is a state of its box. The dipole is the whole cell's, and is positive where its positive end is on top. Bader's charges are left out where their basins were doubtful, and on a slab with covalent bonds between like atoms, where their signs can mislead. Hirshfeld's are on another scale, and are usually several times smaller. ", "in_order": [{"state": "the surface before the step", "is": "a minimum", "lengths_Å": {"Si72–Si46": 2.34}, "stiff_vibrations_per_cm": [2205, 3743, 3825], "bonded_neighbours_Å": {"Si46": "Si72 2.34, Si43 2.35, Si45 2.35, Si37 2.35", "Si72": "H73 1.48, O76 1.64, O74 1.65, Si46 2.34"}, "hirshfeld_charges_e": {"Si46": -0.01, "Si72": 0.36}, "gap_eV": {"r²SCAN+rVV10": 1.43, "HSE06-D3(BJ)": 1.85}, "band_edges_from_the_vacuum_eV": {"r²SCAN+rVV10": {"highest_filled": -4.89, "lowest_empty": -3.46}, "HSE06-D3(BJ)": {"highest_filled": -5.15, "lowest_empty": -3.29}}, "dipole_e_Å": 0.11}, {"state": "the arriving gas", "is": "a molecule of HF", "lengths_Å": {"F78–H79": 0.92}, "stiff_vibrations_per_cm": [4055], "bonded_neighbours_Å": {"F78": "H79 0.92", "H79": "F78 0.92"}, "hirshfeld_charges_e": {"F78": -0.22, "H79": 0.22}, "homo_lumo_gap_eV": {"r²SCAN+rVV10": 9.72, "HSE06-D3(BJ)": 10.73}}, {"state": "the adsorbed complex", "is": "a minimum off the path, the lowest that was found with the gas whole, which may lie at another site", "energy_eV": -0.51, "lengths_Å": {"F78–H79": 0.95, "H79–O74": 1.65, "F78–H77": 2.03}, "stiff_vibrations_per_cm": [2213, 3385, 3707, 3732], "bonded_neighbours_Å": {"O74": "H75 0.97, Si72 1.68", "H77": "O76 0.97", "F78": "H79 0.95", "H79": "F78 0.95"}, "hirshfeld_charges_e": {"O74": -0.24, "H77": 0.14, "F78": -0.21, "H79": 0.13}, "gap_eV": {"r²SCAN+rVV10": 1.43, "HSE06-D3(BJ)": 1.85}, "dipole_e_Å": -0.25}, {"state": "the path's start", "is": "a minimum", "energy_eV": -0.28, "lengths_Å": {"Si72–F78": 3.56, "Si46–H79": 4.35, "F78–H79": 0.94, "Si72–Si46": 2.35}}, {"state": "the saddle", "is": "a saddle", "energy_eV": 1.0, "lengths_Å": {"Si72–F78": 2.04, "Si46–H79": 1.76, "F78–H79": 1.24, "Si72–Si46": 2.68}, "angles_deg": {"H79–F78–Si72": 61, "Si46–Si72–F78": 78, "F78–H79–Si46": 180, "Si72–Si46–H79": 42}, "imaginary_wavenumber_per_cm": 930, "stiff_vibrations_per_cm": [1411, 2290, 3693, 3826], "bonded_neighbours_Å": {"Si46": "H79 1.76, Si43 2.35, Si37 2.35, Si45 2.36, Si72 2.68", "Si72": "H73 1.47, H79 1.80, O74 1.63, O76 1.65, F78 2.04, Si46 2.68", "F78": "H79 1.24, Si72 2.04", "H79": "F78 1.24, Si46 1.76, Si72 1.80"}, "hirshfeld_charges_e": {"Si46": 0.03, "Si72": 0.43, "F78": -0.19, "H79": 0.02}, "gap_eV": {"r²SCAN+rVV10": 1.44, "HSE06-D3(BJ)": 1.86}, "dipole_e_Å": -0.12}, {"state": "the path's end", "is": "a minimum", "energy_eV": -1.62, "lengths_Å": {"Si72–F78": 1.6, "Si46–H79": 1.49, "F78–H79": 2.79, "Si72–Si46": 4.59}, "stiff_vibrations_per_cm": [2180, 2311, 3763, 3854], "bonded_neighbours_Å": {"Si46": "H79 1.49, Si43 2.34, Si45 2.34, Si37 2.35", "Si72": "H73 1.46, F78 1.60, O76 1.61, O74 1.63", "F78": "Si72 1.60", "H79": "Si46 1.49"}, "hirshfeld_charges_e": {"Si46": 0.06, "Si72": 0.52, "F78": -0.19, "H79": -0.07}, "gap_eV": {"r²SCAN+rVV10": 1.43, "HSE06-D3(BJ)": 1.85}, "dipole_e_Å": -0.03}, {"state": "the surface after the step", "is": "a minimum", "lengths_Å": {"Si46–H79": 1.49}, "stiff_vibrations_per_cm": [2146], "bonded_neighbours_Å": {"Si46": "H79 1.49, Si45 2.35, Si43 2.35, Si37 2.35", "H79": "Si46 1.49"}, "hirshfeld_charges_e": {"Si46": 0.06, "H79": -0.07}, "gap_eV": {"r²SCAN+rVV10": 1.43, "HSE06-D3(BJ)": 1.85}, "band_edges_from_the_vacuum_eV": {"r²SCAN+rVV10": {"highest_filled": -5.05, "lowest_empty": -3.62}, "HSE06-D3(BJ)": {"highest_filled": -5.29, "lowest_empty": -3.43}}, "dipole_e_Å": 0.0}, {"state": "the leaving gas", "is": "a molecule of SiH₃O₂F", "lengths_Å": {"Si72–F78": 1.59}, "stiff_vibrations_per_cm": [2312, 3853, 3855], "bonded_neighbours_Å": {"Si72": "H73 1.46, F78 1.59, O76 1.62, O74 1.63", "F78": "Si72 1.59"}, "hirshfeld_charges_e": {"Si72": 0.53, "F78": -0.21}, "homo_lumo_gap_eV": {"r²SCAN+rVV10": 8.01, "HSE06-D3(BJ)": 8.61}}]}, "structures": {"about": "Positions in Å of the reacting groups and the atoms that hold them, with the vacuum along +z. The minima and saddles are r²SCAN+rVV10's. The slab is periodic in its plane, so two bonded atoms may be printed a cell apart.", "the path's start": "Si37 5.76 5.53 13.77; Si43 1.93 5.55 13.76; Si45 3.86 2.23 13.78; Si46 3.84 4.44 14.56; Si72 3.85 4.46 16.91; H73 2.55 3.99 17.45; O74 5.07 3.49 17.43; H75 4.82 2.59 17.67; O76 4.04 5.99 17.46; H77 4.76 6.52 17.10; F78 3.70 1.00 17.75; H79 3.04 0.99 17.09", "the saddle": "Si37 5.78 5.54 13.80; Si43 1.91 5.56 13.81; Si45 3.85 2.22 13.74; Si46 3.84 4.44 14.55; Si72 3.84 4.86 17.19; H73 2.53 4.67 17.81; O74 5.27 4.73 17.98; H75 5.53 3.82 18.18; O76 3.81 6.47 16.84; H77 4.67 6.90 16.76; F78 3.87 2.82 17.07; H79 3.86 3.48 16.03", "the path's end": "Si37 5.76 5.54 13.78; Si43 1.92 5.55 13.75; Si45 3.85 2.22 13.77; Si46 3.83 4.43 14.53; Si72 5.97 4.54 18.59; H73 5.25 4.21 19.83; O74 7.56 4.79 18.80; H75 8.15 4.03 18.83; O76 5.29 5.87 17.99; H77 5.72 6.36 17.28; F78 5.79 3.29 17.61; H79 3.80 4.44 16.02"}, "run_times": ["relaxations with the learned potential PET-MAD and D3(BJ) (77 atoms): 64 s on 8 vCPUs (AMD EPYC).", "search for the step's paths with the learned potential PET-MAD and D3(BJ) (79 atoms): 1,223 s on 16 vCPUs (AMD EPYC).", "starts for a second search with the learned potential PET-MAD and D3(BJ) (79 atoms): 265 s on 8 vCPUs (AMD EPYC).", "searches for saddles and their ends with a learned potential, and not DFT (79 atoms): 37 s on one shared H100.", "single points on a second search's paths with the learned potential PET-MAD and D3(BJ) (79 atoms): 89 s on 4 vCPUs (AMD EPYC).", "search for the lowest product with the learned potential PET-MAD and D3(BJ) (79 atoms): 107 s on 16 vCPUs (AMD EPYC).", "first guesses at the step's saddles with the learned potential PET-MAD and D3(BJ) (79 atoms): 363 s on 16 vCPUs (AMD EPYC).", "relaxations with a learned potential, and not DFT (72 atoms): 23 s on one shared H100.", "checks of the proposed structures with the learned potential PET-MAD and D3(BJ) (79 atoms): 38 s on 8 vCPUs (AMD EPYC).", "single points of a molecule or a capped cluster in HSE06-D3(BJ), ωB97M-V, r²SCAN+rVV10, in a triple-zeta basis, in PySCF, 7 runs (2 to 21 atoms): 10 to 171 s each on 8 vCPUs (AMD EPYC).", "CCSD(T) of a molecule or a capped cluster in a triple-zeta basis, with MP2 in a quadruple-zeta one, in PySCF, 4 runs (19 to 21 atoms): 248 to 839 s each on 16 vCPUs (AMD EPYC).", "CCSD(T) of a molecule or a capped cluster in a triple-zeta basis, with MP2 in a quadruple-zeta one, in PySCF, 3 runs (2 to 14 atoms): 10 to 67 s each on 8 vCPUs (AMD EPYC)."]}